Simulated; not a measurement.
{"material": "amorphous Hf₆₄Si₃₀Ti₆ oxide", "nominal_atomic_percent": {"Hf": 21.33, "O": 66.67, "Si": 10.0, "Ti": 2.0}, "how_its_cells_were_made": "The learned potential PET-MAD-S 1.6 cooled 6 melts of about 100 atoms (starting temperature 4200 to 4400 K) at 92 to 97 K/ps, with its pressure corrected to DFT's, to 45% of their starting temperature, and then to 300 K in a few ps. VASP, in r²SCAN+rVV10 without spin, then relaxed each glass's atoms and volume at 0 K. Springs kept the hot anions from pairing. So fast a quench leaves more disorder than a real glass has, and the composition may really crystallise or unmix.", "cell": "Number 1 of 6. One cell's values scatter about the glass's.", "atoms_in_the_cell": {"Hf": 21, "O": 66, "Si": 10, "Ti": 2}, "structure": {"method": "A learned potential's quench, last relaxed in r²SCAN+rVV10 by our DFT code.", "cubic_cell_side_angstrom": 11.027, "positions_angstrom": {"Hf": [[3.18, 9.43, 5.29], [7.73, 10.61, 9.58], [8.83, 10.23, 3.23], [6.86, 4.4, 9.06], [6.62, 7.64, 10.25], [2.11, 1.08, 7.46], [2.07, 10.76, 10.56], [3.82, 5.93, 9.16], [4.78, 9.65, 8.83], [3.79, 2.28, 1.83], [8.53, 7.93, 7.86], [1.16, 8.55, 8.15], [1.7, 7.42, 0.15], [5.7, 7.75, 6.44], [6.95, 2.56, 0.8], [0.74, 6.68, 5.25], [10.13, 1.74, 10.96], [3.48, 2.25, 5.03], [9.99, 5.06, 0.23], [8.37, 6.0, 5.1], [4.94, 5.66, 1.27]], "O": [[0.38, 0.39, 0.24], [4.44, 7.79, 4.77], [5.66, 1.08, 1.47], [9.79, 1.62, 6.48], [7.7, 7.85, 5.98], [5.11, 3.2, 5.6], [4.0, 1.77, 7.86], [0.35, 6.25, 0.91], [6.3, 5.69, 5.86], [10.34, 8.62, 7.39], [1.76, 1.65, 9.41], [6.49, 8.56, 8.19], [8.57, 6.39, 0.74], [0.74, 4.73, 4.97], [10.24, 5.74, 9.41], [0.87, 9.08, 10.14], [10.49, 2.33, 3.89], [2.38, 9.72, 3.48], [2.66, 2.98, 0.42], [4.61, 7.91, 9.89], [8.45, 8.57, 2.29], [9.55, 0.73, 2.17], [3.26, 6.14, 0.4], [1.8, 8.41, 6.18], [4.79, 9.83, 2.5], [5.3, 3.68, 1.42], [8.47, 8.7, 9.81], [5.58, 5.54, 10.31], [7.64, 6.15, 3.25], [7.86, 2.67, 2.59], [6.13, 0.37, 8.55], [2.71, 9.97, 8.59], [6.29, 7.26, 1.29], [5.12, 4.54, 7.89], [9.23, 6.07, 7.07], [0.74, 6.26, 7.28], [9.68, 1.59, 9.02], [8.06, 3.89, 10.71], [2.08, 7.06, 9.26], [6.24, 9.69, 10.48], [8.13, 1.01, 11.0], [7.98, 3.28, 7.85], [8.48, 10.3, 7.68], [5.78, 2.62, 9.89], [2.56, 4.3, 9.18], [4.13, 0.38, 10.04], [4.7, 9.53, 6.69], [10.54, 3.79, 7.55], [2.99, 0.34, 5.75], [1.7, 2.49, 6.15], [0.25, 3.45, 10.39], [9.16, 4.17, 5.2], [4.52, 5.75, 3.14], [2.21, 6.84, 3.92], [7.48, 6.33, 8.88], [3.69, 5.32, 5.59], [9.75, 10.2, 4.95], [2.89, 0.42, 1.45], [10.02, 6.99, 4.53], [4.31, 6.94, 7.54], [2.7, 9.08, 0.9], [7.02, 10.85, 3.52], [4.6, 1.11, 3.69], [2.88, 3.02, 3.36], [0.6, 10.74, 7.46], [10.04, 3.21, 1.44]], "Si": [[3.2, 9.99, 2.15], [5.62, 0.17, 2.83], [9.4, 2.55, 7.76], [4.98, 1.44, 9.09], [10.5, 5.43, 7.86], [7.82, 7.1, 1.98], [5.08, 4.67, 6.25], [9.44, 2.31, 2.69], [3.69, 6.37, 4.33], [1.84, 3.19, 10.07]], "Ti": [[10.77, 3.34, 5.37], [9.95, 10.65, 6.69]]}}, "density": {"method": "The volume that VASP's r²SCAN+rVV10 gave after the learned potential's quench.", "known_error": "It was 4% from the measured density (root mean square) in 45 oxide glasses and dense films.", "g_per_cm3": 6.42}, "thermal_conductivity": {"method": "Calculated by the harmonic theory of Allen and Feldman, in r²SCAN+rVV10 without spin, by our plane-wave PAW DFT code. That relaxed the cell's atoms again at its volume, to 0.003 eV/Å, and found its force constants by perturbation theory, at 500 eV and Γ. They were interpolated to 4×4×4 wavevectors, with the long-ranged forces of the Born charges. A mode's diffusivity sums its couplings to the others by the heat flux, and we gave that sum's delta function a Gaussian's standard deviation of 1.3 meV, which is four spacings of the lower half of the modes. The modes have Bose–Einstein statistics, and the structure is frozen at every temperature. Anharmonicity, the long free paths of sound waves, any electrons' heat and a film's interfaces are left out.", "known_error": "It usually reads low, and it failed its check on films. For about 55 bulk oxide glasses at room temperature, it gave a median 0.8 of the measured value, and 0.65 to 1.1 for eight in ten. About a quarter of those were measured as diffusivities, which we multiplied by our own heat capacities. For 19 oxide and nitride films the median was 0.8 too, but that range was 0.5 to 1.6, and it predicted the changes between one laboratory's films no better than assuming none. In–Zn and In–Ga–Zn oxides read 0.45 to 0.75, and no oxide of Hf or Zr could be checked. Other temperatures are nearly unchecked, and the cold values can be much lower still, as Si₃N₄'s was at 100 K.", "at_300_k_w_per_m_k": 0.562, "along_x_y_and_z_at_300_k_w_per_m_k": [0.571, 0.588, 0.526], "by_temperature_w_per_m_k": {"100 K": 0.287, "150 K": 0.387, "200 K": 0.463, "250 K": 0.519, "300 K": 0.562, "400 K": 0.619, "500 K": 0.653, "600 K": 0.675}}, "dielectric_response": {"method": "Perturbation theory in r²SCAN+rVV10 by our DFT code, on a shifted 2×2×2 mesh, with the ions' part from the harmonic modes at Γ. One soft mode can dominate that part in a cell.", "known_error": "These weren't themselves checked against measurements. In 356 oxide cells both constants were a median 2% above those of a method in VASP, whose static constant erred by about 25% against measured oxides. That one was 1.6 to 1.8 times too high for five of nine films with much La or Zr, and only 0.4 to 0.6 of the four highest measured constants, those of Nb₂O₅, SrTa₂O₆, LaLuO₃ and a bismuth borate.", "electronic_dielectric_constant": 3.45, "static_dielectric_constant": 10.9, "mean_born_charges_e": {"Hf": 4.66, "O": -2.16, "Si": 3.52, "Ti": 4.64}}, "run_times": ["r²SCAN+rVV10 relaxation, perturbation theory with a field and Allen–Feldman sums in our DFT code (99 atoms): 670 s on 16 vCPUs (AMD EPYC)."]}